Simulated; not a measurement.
{"step": "AlH3(N(CH3)3)* → AlH3* + N(CH3)3*", "covered_by": "N(CH3)2*, 4 in the cell, or 3.6 a nm²", "face": "Mo(110)", "about": "Part of a network of reactions for the thermal atomic layer deposition of Mo on itself. The slab was cut from the crystal at rev-vdW-DF2's lattice (a = 3.149 Å), and is 6.7 Å thick, with its lowest 50% of atoms held. In rev-vdW-DF2's tests of this slab with Cl, CO and an adatom, a finer k-mesh than the energies' moved an energy of adsorption by up to 0.03 eV (1.5%), a wider cell (where the site was the same) by 0.02 eV (0.8%), and more held layers by 0.02 eV (0.9%), where the percentages are of those energies' mean size. ", "method": "Plane-wave PAW DFT in our DFT code. rev-vdW-DF2 made the structures and vibrations, from starts that learned potentials proposed, and r²SCAN+rVV10, optB88-vdW and RPBE are single points on those structures. optB88-vdW is close kin to rev-vdW-DF2, so their agreement shows little. RPBE has no dispersion, so it binds large fragments too weakly, to the slab and to each other. A star marks what is adsorbed. Energies are electronic, with no zero-point energy unless they say so. PET-MAD ran with D3 dispersion. The slab is Mo64, with its lowest 32 atoms held, in a cell of 1.12 nm² by 30 Å, with a dipole correction. Its k-mesh is 2×2 shifted for structures and 3×3 for energies, which are extrapolated from a Gaussian smearing of 0.2 eV. Each energy had a search for lower electronic states. rev-vdW-DF2's also tested for a magnet, and the other methods have spin only where it found one. In a bond or a structure the slab's atoms are marked (s) and the layer's (l), and z is from the slab's highest atom under the layer alone. Atoms count as bonded within 1.22 times the sum of their covalent radii plus 0.1 Å, and hollows of different stacking aren't told apart. Wavenumbers are with the slab held still, so by the reduced mass the stretch of a bond to one of its atoms is too low, by up to about half where that atom is much the lighter. The layer is held still too, so the stretch of a heavy atom's bond to one of its light atoms can be several times too low. The layer's copies are spectators, and whatever the equation names is added to them. Every structure has that same count, which stay whole on the slab but are arranged anew, and its energy is taken against the layer alone, as its own search arranged it, which needn't be the lowest way. What is added can squeeze the spectators into the rest of a small cell, which can cost more than on a wide face at this coverage. Only a metal atom that is added, bare or in a complex, may bond to spectators, and not if one of its ligands is their like. Any other bond to one counts as another species, and so as another step. Whether such a layer would form, or last at a process's temperature, isn't tested here. Each reactant and product is at its lowest found, in a cell of its own with the whole layer. But AlH3(N(CH3)3)* was sought by landing the free molecule, so a lower form may lie behind a barrier. A path may pass through such a form, and the values still count from the given one.", "the_layer_alone_in_rev-vdW-DF2": {"copies_by_their_bonds": {"N to 2 Mo": 4}}, "search": "The learned potential PET-MAD began 36 scans and 80 guesses with the bonds half made, tried tops in 64 further arrangements of the spectators, and refined the lowest. A further search put DFT's top on the clean face among the spectators. DFT tried only the lowest few paths, and a lower one may exist. Moves between sites, of the spectators too, are taken to be faster than the step.", "known_errors": ["Against 15 barriers of small molecules on Ru, Rh, Ir and NiAl, derived from measurements (three are those of functionals that match molecular beams, one of them RPBE), the mean absolute error was 0.41 eV (46% of the mean size) in rev-vdW-DF2, 0.50 (55%) in r²SCAN+rVV10, 0.35 (39%) in optB88-vdW and 0.16 (18%) in RPBE. On average rev-vdW-DF2 put the 7 from the gas 0.56 eV (77%) too low, the 5 splittings on the surface 0.29 eV (31%) too low and the 3 recombinations 0.28 eV (22%) too high. In rev-vdW-DF2, 29 differences between them of over 0.2 eV (0.87 on average) were 58% off, and 86% had the right sign. So rev-vdW-DF2 missed our pass mark (0.2 eV and 25%, with differences under 50% off and 85% right in sign). RPBE met it. Trends between faces are barely tested. No measured case had a halogen, a precursor or a large ligand, or was on Mo or a silicide.", "In all 26 whole reactions that were checked against tabulated enthalpies (of metal halides, carbonyls and RuO₄), all four methods put the way from the gaseous precursor to the film too far uphill, by a mean 1.6 to 1.9 eV a molecule (47% to 57% of the mean size). Their spread doesn't show this error, and how it's shared among the steps is unknown.", "That check is of clean faces. Among spectators only two values were checked, water's binding among O on Ru and CO's barrier to burning among O on Rh (with 0.44 of a layer, against the measured 0.5), and the mean absolute error was 0.18 eV (20% of the mean size) in rev-vdW-DF2, 0.33 (37%) in r²SCAN+rVV10, 0.18 (21%) in optB88-vdW and 0.27 (30%) in RPBE. These are too few for a pass.", "A lower arrangement may exist. A fragment that is no step's reactant has seldom had such a start.", "Of 161 random states and tops on covered faces, a search twice as long from another seed found one lower by over 0.1 eV for 29 (18%), by 1.12 eV at most, and only a higher one for 25. It found one for 1 of the 2 that had none.", "In 14 random cases with no spin in the narrower cells, VASP's r²SCAN+rVV10 gave the saddles' heights over their two ends within 0.008 eV of this program's on average (1.0% of their mean size), and 0.04 eV at worst."], "outcome": "On the lowest proposed path DFT found no saddle, and its products relaxed straight back to the reactants. The path may rise further, so the barrier is a lower bound for it. The top is no stationary point: DFT relaxed it with its reacting coordinates held where PET-MAD's path was highest, and with springs on any other bond within the adsorbate that was about to part.", "top_above_the_reactants_eV": {"covered": {"rev-vdW-DF2": 1.63, "r²SCAN+rVV10": 1.85, "optB88-vdW": 1.74, "RPBE": 0.77, "range": "1.08 eV, 72% of their mean size (0.22 eV without RPBE)"}, "clean": {"rev-vdW-DF2": 1.39, "r²SCAN+rVV10": 1.5, "optB88-vdW": 1.38, "RPBE": 1.48}}, "top_above_the_free_molecule_eV": {"covered": {"rev-vdW-DF2": -0.62, "r²SCAN+rVV10": -0.82, "optB88-vdW": -0.46, "RPBE": 0.23, "range": "1.05 eV, 197% of their mean size (0.36 eV without RPBE)", "signs": "differ, but only by RPBE's"}, "clean": {"rev-vdW-DF2": -2.15, "r²SCAN+rVV10": -2.45, "optB88-vdW": -2.04, "RPBE": -1.11}}, "entrance": "PET-MAD pressed the molecule through the layer onto the slab and lifted it off in several ways, and DFT relaxed only the highest point of the lowest one or two, with the height of its centre held and springs that keep its bonds from stretching far, which can raise it. A point whose layer then moved by over 0.8 Å is passed over, so the easiest way in may be lower. It lay 5.8 Å from the slab, and at -0.15 eV against the free molecule in rev-vdW-DF2. So no clear barrier over the gas was seen, but the potential may hide one further in.", "rates": {"about": "By transition-state theory, at kT/h over the highest in free energy of the top and the two sides, with no tunnelling, diffusion or count of equivalent paths. Where two fragments meet, a constant is per site, and is to be multiplied by both coverages. The adsorbate's atoms vibrate harmonically on a rigid slab, with imaginary modes and those under 50 cm⁻¹ raised to that, which understates the entropy of what is loosely bound. They leave out the layer's own vibrations and the entropy of its arrangements. The products apart have no energy here, so no rise to them is counted.", "°C": [200, 300, 400], "forward": {"rev-vdW-DF2_zero_point_change_to_the_top_eV": -0.12, "rev-vdW-DF2_prefactor_over_the_top_at_300_°C_per_s": "2.1e+14", "log10_rate_constant_per_s": {"rev-vdW-DF2": [-1.9, 1.0, 3.0], "r²SCAN+rVV10": [-4.2, -0.9, 1.4], "optB88-vdW": [-3.1, 0.0, 2.2], "RPBE": [7.3, 8.6, 9.5], "range": [11.5, 9.5, 8.1], "range_without_RPBE": [2.3, 1.9, 1.6]}}, "from_the_gas": {"about": "Of an ideal gas that is trapped at every collision, and then either leaves or takes this step, on 15 sites a nm². It assumes a free way to where the path begins, which may be a ready hole in the layer, so the real chance may be orders of magnitude lower.", "collisions_per_site_and_s_at_10_Pa": [8600.0, 7800.0, 7200.0], "log10_chance_per_collision_if_the_way_in_is_free": {"rev-vdW-DF2": [0.0, 0.0, 0.0], "r²SCAN+rVV10": [0.0, 0.0, 0.0], "optB88-vdW": [0.0, 0.0, -0.1], "RPBE": [-5.6, -5.1, -4.7], "range": [5.6, 5.1, 4.7], "range_without_RPBE": [0.0, 0.0, 0.1]}}}, "in_rev-vdW-DF2": {"apart": {"AlH3(N(CH3)3)*": "Al to 3 Mo; H to 1 Mo (×3)"}, "along_the_path": {"before": {"eV_against_the_top_on_the_structures_mesh": -1.64, "parting_Al1–N6_Å": 2.05, "bonded": "Al to 3 Mo; H to 1 Mo (×3)"}, "top": {"eV_against_the_top_on_the_structures_mesh": 0.0, "parting_Al1–N6_Å": 5.83, "bonded": "Al to 4 Mo; H to 1 Mo (×3)"}}, "at_the_top": {"bonds_to_the_slab_Å": {"Al1–Mo(s)": [2.55, 2.57, 2.71, 3.29], "H15–Mo(s)": [1.85], "H16–Mo(s)": [1.92], "H17–Mo(s)": [1.87]}, "own_bonds_Å": {"C2–N6": 1.45, "N6–C7": 1.45, "N6–C11": 1.45, "Al1–H15": 1.81, "Al1–H16": 1.75, "Al1–H17": 1.77}, "bader_charge_e": -0.38, "bader_charges_e": {"Al1": 1.46, "C2": 0.35, "N6": -0.95, "C7": 0.35, "C11": 0.35}, "work_function_eV": {"the_layer_alone": 3.21, "with_it": 3.15}, "wavenumbers_cm-1": "23i 10 21 25 28 32 147 221 247 257 271 272 313 353 382 415 417 572 822 956 994 1032 1035 1035 1068 1085 1085 1165 1262 1263 1284 1314 1346 1390 1391 1428 1429 1430 1435 1448 1458 1458 2795 2795 2813 2969 2970 2972 3014 3017 3018", "to_the_nearest_spectators_Å": ["H15–H(l) 2.32", "H16–H(l) 2.32", "H17–H(l) 2.46"], "structure_Å": "Al1 0.00 0.00 1.86; C2 0.53 -1.13 8.17; H3 1.50 -0.99 7.67; H4 0.69 -1.04 9.27; H5 0.18 -2.15 7.95; N6 -0.43 -0.16 7.67; C7 -1.73 -0.35 8.27; H8 -2.09 -1.37 8.08; H9 -2.45 0.36 7.84; H10 -1.72 -0.19 9.38; C11 0.05 1.20 7.86; H12 1.02 1.33 7.36; H13 0.18 1.46 8.94; H14 -0.67 1.91 7.42; H15 1.09 1.44 1.74; H16 -1.47 0.96 1.88; H17 -0.82 -1.57 1.77; Mo(s) 1.31 1.06 -0.06; Mo(s) 2.16 -1.53 -0.10; Mo(s) -1.63 1.08 -0.03; Mo(s) -0.59 -1.58 -0.09; H(l) 0.90 3.74 1.89; H(l) -3.46 1.96 2.51; H(l) -2.40 -2.86 3.15"}}, "doubts": ["Some of these results are doubtful; see the notes after them."], "notes_on_the_results": {"doubts": ["On PET-MAD 10 of 56 starts of AlH3(N(CH3)3)* broke up, so it may split where it reaches the slab, as most of those starts put it in a ready hole in the layer. Its state is only the lowest that stayed whole.", "In rev-vdW-DF2 1 of 3 starts of AlH3(N(CH3)3)* on the clean face didn't stay as they were. The lowest of those became AlH2(N(CH3)3)* + H*, 0.11 eV above the given state, which may be short-lived.", "On PET-MAD 71 of 112 starts of AlH3(N(CH3)3)* on the clean face broke up, so it may split as it lands. Its state is only the lowest that stayed whole."]}, "run_times": ["a search for a fragment's layers with the learned potential PET-MAD (136 atoms): 2,316 s on 16 vCPUs (AMD EPYC).", "anneals by molecular dynamics, and relaxations with a learned potential, and not DFT (100 atoms): 126 s on one shared H100.", "relaxations with a learned potential, and not DFT (100 atoms): 2 s on one shared H100.", "rev-vdW-DF2 relaxation of a slab in our DFT code, 5 runs (100 atoms): 68 to 274 s each on 16 vCPUs (AMD EPYC, Intel Xeon).", "rev-vdW-DF2 single point on a slab in our DFT code, with a search for lower electronic states, 4 runs (100 to 117 atoms): 47 to 405 s each on 16 vCPUs (AMD EPYC).", "a search for a fragment's poses with the learned potential PET-MAD (81 atoms): 736 s on 16 vCPUs (Intel Xeon).", "a search for a step's saddles with the learned potential PET-MAD, 3 runs (81 to 117 atoms): 1,351 to 6,030 s each on 16 vCPUs (AMD EPYC, Intel Xeon).", "a search for a fragment's poses among spectators with the learned potential PET-MAD (117 atoms): 1,405 s on 16 vCPUs (Intel Xeon).", "rev-vdW-DF2 search for a saddle and its ends in our DFT code, with the learned potential PET-MAD choosing the steps (117 atoms): 2,207 s on 16 vCPUs (Intel Xeon).", "r²SCAN+rVV10 single point on a slab in our DFT code, with a search for lower electronic states, 2 runs (100 to 117 atoms): 433 to 490 s each on 16 vCPUs (Intel Xeon).", "optB88-vdW single point on a slab in our DFT code, with a search for lower electronic states, 2 runs (100 to 117 atoms): 109 to 130 s each on 16 vCPUs (Intel Xeon).", "RPBE single point on a slab in our DFT code, with a search for lower electronic states, 2 runs (100 to 117 atoms): 60 to 193 s each on 16 vCPUs (AMD EPYC, Intel Xeon).", "rev-vdW-DF2 force constants of an adsorbate by finite differences in our DFT code, 3 runs (117 atoms): 782 to 936 s each on 16 vCPUs (AMD EPYC, Intel Xeon)."]}